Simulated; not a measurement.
{"formula": "Hf4Fe7Ge6", "space_group": "Im-3m", "property": "magnetic ground state among collinear orders", "method": {"name": "r²SCAN", "program": "dft", "known_error": "On metals of V to Ni other than oxides and halides in our tests, it told rightly whether a magnet has a net moment or is an antiferromagnet in 82 of 96, made strong magnets' net moments 14% too large on average, and gave moments to 13 of 22 that have no magnetic order. Its competing phases and elements may have used any of our builds. Put on one zero, their energies agreed within 0.13 meV per atom in nine of ten, but about one magnetic run in fifty ended in another state."}, "notes": ["The moments are spins alone, and a site's is that within a sphere whose radius is about 0.4 of its atom's shortest bond.", "A label such as Fe1 counts that element's sites, in the structure's order.", "The values with spin–orbit coupling rest on a further run, with no atom moved and the spins started along c. All the others leave it out.", "r²SCAN puts the magnetic metals Cr, Fe and Co too low in energy beside many of their compounds, so one that has been made can seem unstable, most of all where that element is among its competing phases.", "Plain r²SCAN's moments in the antiferromagnetic metals that we tested were about right where the measured ones are large, but 1 to 2 μB too high where those are about 2 μB or less. Plain r²SCAN also gives moments, small or large, to many metals that have no magnetic order."], "caution": "Some of these results are doubtful; see the notes after them.", "structure": {"cell": {"a": 7.928}, "sites": [["Hf", "8c", 0.25, 0.25, 0.25], ["Fe", "2a", 0, 0, 0], ["Fe", "12d", 0.25, 0, 0.5], ["Ge", "12e", 0.3127, 0, 0]], "relaxed_in": "r²SCAN", "starting_structure": "a calculated one from the Alexandria database"}, "values": {"magnetic_order": "antiferromagnetic", "kind_of_order_is_decided_in_this_method": false, "net_moment_μB_per_formula_unit": 0.0, "site_moments_μB": {"Fe1": [2.0, -2.0], "Fe2": [2.25, -2.25, 2.13, -2.13, 2.06, -2.06], "Ge": [0.07, -0.07, 0.03, -0.03]}, "with_spin_orbit": {"sizes_of_spin_moments_μB": {"Fe": {"from": 1.98, "to": 2.24}}}, "without_it_on_the_same_k_points": {"sizes_of_spin_moments_μB": {"Fe": {"from": 1.98, "to": 2.24}}}, "list_of_orders": [{"order": "the ground state's order (spins opposed in 1/3 of the Fe2–Fe2 pairs at 2.81 Å, none at 3.98 Å and half of the Fe1–Fe2 pairs at 4.45 Å)", "energy_meV_per_magnetic_atom": -10.7}, {"order": "spins opposed in 1/3 of the Fe2–Fe2 pairs at 2.81 Å, 1/3 at 3.98 Å and 5/6 of the Fe1–Fe2 pairs at 4.45 Å", "energy_meV_per_magnetic_atom": -2.5}, {"order": "spins opposed in none of the Fe2–Fe2 pairs at 2.81 Å, none at 3.98 Å and all of the Fe1–Fe2 pairs at 4.45 Å", "energy_meV_per_magnetic_atom": 0}, {"order": "spins opposed in all of the Fe2–Fe2 pairs at 2.81 Å, none at 3.98 Å and half of the Fe1–Fe2 pairs at 4.45 Å", "energy_meV_per_magnetic_atom": 55}]}, "ground_state": {"method": "r²SCAN", "program": "dft", "energy_above_hull_meV_per_atom": 71}, "notes_on_the_results": {"notes": ["By their coarse meshes of k-points, the list's energies can be several meV off.", "The magnetic order is undecided, since the lowest states are too close to rank with confidence. One of them has a net moment of 6.9 μB per formula unit, and the values are for another. Spins are opposed in 1/3 of the Fe2–Fe2 pairs at 2.80 Å and in none at 3.96 Å.", "This is the lowest state found from 19 collinear starts. The list's distances and energies, per Fe, are from rougher runs with fewer k-points, on the structure relaxed from parallel spins. With the two compared states relaxed and with the full k-points, this state lies 14.8 meV per Fe below the state that parallel spins led to. Some spins of a parallel start turned over by themselves, so there is no relaxed parallel state to compare with. The list leaves out further states, from +15.6 up.", "By our own fit to the orders' energies, the couplings compete. So a non-collinear order, which this search leaves out, is likely to be lower.", "In its magnetic order, a distortion strains the crystal by up to 0.4% and shifts atoms by up to 0.02 Å, which is averaged out in the structure that is given."]}}